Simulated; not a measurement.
{"material": "A free film of monoclinic (P2₁/c) ZrO2 with (001) faces, 6 layers of cations thick, in a 2×1 cell, at its crystal's own lattice, bare, doped with 1 × (2 In for Zr and 1 O vacancy) in the cell", "series": ["A free film of ZrO2, 6 layers of cations thick, with 4 in each, at its crystal's own lattice, doped with 1 × (2 In for Zr and 1 O vacancy) in the cell. What changes is the phase and its face.", "A free film of monoclinic (P2₁/c) ZrO2 with (001) faces, 6 layers of cations thick, in a 2×1 cell, at its crystal's own lattice, bare, doped with 1 × (a dopant's neutral group) in the cell. What changes is the dopant.", "A free film of a compound in the phase monoclinic (P2₁/c) with (001) faces, 6 layers of cations thick, in a 2×1 cell, at its crystal's own lattice, bare, doped with 1 × (2 In for the host's cation and 1 O vacancy) in the cell. What changes is the compound."], "method": "Plane-wave PAW DFT in VASP 6.6.1, with static nuclei and a 600 eV cutoff, on a neutral periodic film of Zr22In2O47 with 14 Å of vacuum and a dipole correction. It was cut from the crystal's r²SCAN+rVV10 structure (indexed on a cell of 5.130, 5.234 and 5.291 Å at 90.0°, 99.1° and 90.0°), with a face of 10.259 × 5.234 Å at 90.0°. Energies are on a 1×2 k-mesh that is shifted off Γ. Levels are on a 1×2 one with Γ, which can miss a band's edge, and so are HSE06's energies, as differences from r²SCAN+rVV10's. One-shot HSE06 is HSE06's energy and levels on r²SCAN+rVV10's orbitals, without self-consistency. There is no vibrational energy, substrate or electrode. The cell has 24 cation sites, 4 in each layer, so the dopants aren't dilute. At each depth the learned potential PET-MAD, with an electrostatic term of ours, searched their sites and surroundings, from the undoped film's r²SCAN+rVV10 structure. The dopants stay in the named layers of cations, or for an anion beside them, and anything that only balances their charge may lie about a layer further. The middle is only 2 layers under a face's, so it isn't the bulk. It is both central layers, which dopants may share, so the sign of the vacuum's step there can depend on which the search took. r²SCAN+rVV10 relaxed the lowest few, with every atom free and steps from PET-MAD, and the other functionals' values are single points on the lowest that keeps the phase, or failing that the lowest. For the solution energy the undoped film takes up 2 cations of bixbyite In2O3 and gives off 2 cations of monoclinic ZrO2. By our own mark, a doped film keeps its phase if the bonds of the half of its cations that lie furthest from the dopants are, as vectors, within 0.16 Å of the undoped film's on average.", "known_errors": ["r²SCAN+rVV10's segregation energies, against 4 estimated from annealed surfaces (Y in ZrO2 and Al2O3, Ca in MgO and Mg in Al2O3): 143% off on average (our mark is 50%), and 3 are too large in size; 4 of 4 have the right sign. This missed our marks. Their trends across dopants, and the solution energies, are unchecked.", "The crystals' ionisation energies in HSE06, one-shot or self-consistent, against 9 from photoemission on oxides and GaN: 7% off on average (our mark is 10%), and 3 are too large in size; the changes between them are 71% off (mark 50%), and 24 of 27 go the right way. This missed our marks.", "A search with twice the effort, from another seed, found a lower form, by over 0.05 eV a cell, in 3 of 35 of the dopants' depths that keep their phase. The largest gain was 1.05 eV a cell, or 70% of their mean solution energy.", "In PBEsol, Quantum ESPRESSO's energies for each area differ from VASP's by 1.1% on average, in 82 of our bare films.", "On average over the 319 of our bare ZrO2 films that had both, one-shot HSE06 differs from self-consistent HSE06 by 0.2% in the energy for each area, +0.05 eV (+0.6%) in the ionisation energy and +0.12 eV (+2.4%) in the gap.", "A dopant's own empty level may be further off. One-shot gaps are wider than self-consistent ones by 10% in TiO2, 32% in CeO2, and within 5% of them in our other compounds that had both.", "A doped film often has several nearly tied forms, and which is lowest can change the vacuum's step by 1 eV, or as much as its whole size."], "doubts": ["Some of these results are doubtful; see the notes after them."], "thickness_at_the_crystal's_density_nm": 1.57, "segregation_energy_eV_per_In": {"about": "The film's energy with the dopants there, over that with them in its middle.", "in the top layer": {"r²SCAN+rVV10": -0.783, "r²SCAN": -0.782, "PBEsol": -0.752, "LDA": -0.796, "one-shot HSE06": -0.82, "methods_agree_on_the_sign": "yes"}, "in the second layer": {"r²SCAN+rVV10": -0.28, "r²SCAN": -0.325, "PBEsol": -0.238, "LDA": -0.144, "one-shot HSE06": -0.39, "methods_agree_on_the_sign": "yes"}}, "about_the_edges": "Against the vacuum beside each face. The film's own edges are its last filled and first empty levels, wherever in the film they lie.", "the_undoped_film's_own_edges_eV": {"r²SCAN+rVV10": {"top": {"ionisation_energy": 8.11, "electron_affinity": 3.84}, "bottom": {"ionisation_energy": 8.11, "electron_affinity": 3.84}, "gap": 4.27}, "one-shot HSE06": {"top": {"ionisation_energy": 8.86, "electron_affinity": 3.36}, "bottom": {"ionisation_energy": 8.87, "electron_affinity": 3.37}, "gap": 5.5}}, "about_the_sites": "Coordinations are Hoppe's effective ones, with their weighted bond lengths, and charges are Bader's. A vacancy's place is the undoped film's O site that is left over when the others are paired with the doped film's anions. Those often move so that two or more sites share the vacancy, and another of them, a few Å away, could then as well have been given.", "with_the_dopants": {"in the top layer": {"search": "PET-MAD relaxed 807 starts, of which 0 left the phase, and r²SCAN+rVV10 relaxed 3. Of PET-MAD's starts, 11 came from the forms that like dopants or hosts take. The others ended +0.05 and +0.14 eV from this one.", "r²SCAN+rVV10_change_in_the_bonds_far_from_them_A": 0.03, "that_change_in_each_layer_from_the_top_A": [0.49, 0.22, 0.07, 0.03, 0.02, 0.02], "solution_energy_eV_per_In": {"r²SCAN+rVV10": 0.127, "r²SCAN": 0.151, "PBEsol": 0.142, "LDA": 0.069, "one-shot HSE06": 0.129, "methods_agree_on_the_sign": "yes"}, "change_from_the_undoped_film_in_the_top's_vacuum_over_the_bottom's_eV": {"PBEsol": -0.48, "LDA": -0.48}, "the_film's_own_edges_eV": {"r²SCAN+rVV10": {"top": {"ionisation_energy": 7.5, "electron_affinity": 4.24}, "bottom": {"ionisation_energy": 8.04, "electron_affinity": 4.79}, "gap": 3.26}, "one-shot HSE06": {"top": {"ionisation_energy": 8.28, "electron_affinity": 3.91}, "bottom": {"ionisation_energy": 8.82, "electron_affinity": 4.46}, "gap": 4.36}}, "r²SCAN+rVV10_sites": [{"what": "In", "depth_under_the_top_layer_A": 0.19, "coordination": 4.8, "bond_A": 2.109, "bader_charge_e": 1.92}, {"what": "In", "depth_under_the_top_layer_A": 0.07, "distances_to_those_before_A": [3.83], "coordination": 3.8, "bond_A": 2.05, "bader_charge_e": 1.85}, {"what": "O vacancy", "depth_under_the_top_layer_A": -1.1, "distances_to_those_before_A": [2.36, 2.32]}]}, "in the second layer": {"search": "PET-MAD relaxed 823 starts, of which 24 left the phase, and r²SCAN+rVV10 relaxed 3. Of PET-MAD's starts, 27 came from the forms that like dopants or hosts take. The others ended +0.01 and +0.07 eV from this one.", "r²SCAN+rVV10_change_in_the_bonds_far_from_them_A": 0.02, "that_change_in_each_layer_from_the_top_A": [0.44, 0.37, 0.08, 0.03, 0.02, 0.01], "solution_energy_eV_per_In": {"r²SCAN+rVV10": 0.63, "r²SCAN": 0.608, "PBEsol": 0.656, "LDA": 0.721, "one-shot HSE06": 0.559, "methods_agree_on_the_sign": "yes"}, "change_from_the_undoped_film_in_the_top's_vacuum_over_the_bottom's_eV": {"PBEsol": -1.03, "LDA": -1.04}, "the_film's_own_edges_eV": {"r²SCAN+rVV10": {"top": {"ionisation_energy": 6.99, "electron_affinity": 3.42}, "bottom": {"ionisation_energy": 8.1, "electron_affinity": 4.54}, "gap": 3.56}, "one-shot HSE06": {"top": {"ionisation_energy": 7.74, "electron_affinity": 3.11}, "bottom": {"ionisation_energy": 8.85, "electron_affinity": 4.22}, "gap": 4.63}}, "r²SCAN+rVV10_sites": [{"what": "In", "depth_under_the_top_layer_A": 2.43, "coordination": 5.4, "bond_A": 2.167, "bader_charge_e": 1.99}, {"what": "In", "depth_under_the_top_layer_A": 2.41, "distances_to_those_before_A": [5.08], "coordination": 5.2, "bond_A": 2.163, "bader_charge_e": 1.94}, {"what": "O vacancy", "depth_under_the_top_layer_A": 1.4, "distances_to_those_before_A": [3.95, 2.13]}]}, "in the middle": {"search": "PET-MAD relaxed 964 starts, of which 262 left the phase, and r²SCAN+rVV10 relaxed 4. Of PET-MAD's starts, 30 came from the forms that like dopants or hosts take. The others ended -0.27 (out of the phase), -0.01 (out of the phase) and +0.10 (out of the phase) eV from this one.", "r²SCAN+rVV10_change_in_the_bonds_far_from_them_A": 0.14, "that_change_in_each_layer_from_the_top_A": [0.24, 0.3, 0.4, 0.23, 0.07, 0.03], "solution_energy_eV_per_In": {"r²SCAN+rVV10": 0.91, "r²SCAN": 0.933, "PBEsol": 0.894, "LDA": 0.865, "one-shot HSE06": 0.949, "methods_agree_on_the_sign": "yes"}, "change_from_the_undoped_film_in_the_top's_vacuum_over_the_bottom's_eV": {"r²SCAN": -0.31, "PBEsol": -0.29, "LDA": -0.29}, "the_film's_own_edges_eV": {"r²SCAN+rVV10": {"top": {"ionisation_energy": 7.81, "electron_affinity": 4.15}, "bottom": {"ionisation_energy": 8.12, "electron_affinity": 4.46}, "gap": 3.66}, "one-shot HSE06": {"top": {"ionisation_energy": 8.55, "electron_affinity": 3.76}, "bottom": {"ionisation_energy": 8.87, "electron_affinity": 4.08}, "gap": 4.79}}, "r²SCAN+rVV10_sites": [{"what": "In", "depth_under_the_top_layer_A": 7.71, "coordination": 5.6, "bond_A": 2.145, "bader_charge_e": 1.98}, {"what": "In", "depth_under_the_top_layer_A": 5.05, "distances_to_those_before_A": [3.54], "coordination": 5.5, "bond_A": 2.149, "bader_charge_e": 1.94}, {"what": "O vacancy", "depth_under_the_top_layer_A": 5.82, "distances_to_those_before_A": [2.29, 2.09]}]}}, "r²SCAN+rVV10_structure_with_the_dopants_in_the_top_layer": {"cell_A": [[10.259, 0.0, 0.0], [0.0, 5.234, 0.0], [0.0, 0.0, 29.4]], "fractional_positions": {"O": "0.7133 0.7632 0.7614; 0.5280 0.2541 0.7594; 0.9700 0.1980 0.7540; 0.4374 0.7003 0.7067; 0.9387 0.7098 0.7000; 0.2419 0.2410 0.6894; 0.7405 0.2771 0.6872; 0.1945 0.7298 0.6725; 0.7057 0.7774 0.6705; 0.4973 0.2819 0.6621; 0.9937 0.2674 0.6552; 0.4721 0.8055 0.6148; 0.9756 0.7845 0.6099; 0.2771 0.2489 0.5978; 0.7784 0.2546 0.5943; 0.2414 0.7398 0.5846; 0.7389 0.7464 0.5827; 0.5430 0.2042 0.5676; 0.0485 0.1828 0.5657; 0.5136 0.6992 0.5229; 0.0134 0.6900 0.5216; 0.3200 0.2453 0.5063; 0.8200 0.2438 0.5047; 0.2794 0.7538 0.4958; 0.7813 0.7523 0.4929; 0.5858 0.2974 0.4770; 0.0875 0.2987 0.4766; 0.5618 0.7862 0.4308; 0.0557 0.7928 0.4304; 0.3610 0.2446 0.4166; 0.8596 0.2507 0.4158; 0.3210 0.7365 0.4075; 0.8229 0.7474 0.4024; 0.1233 0.2001 0.3875; 0.6219 0.2204 0.3865; 0.1229 0.7327 0.3366; 0.6207 0.7816 0.3334; 0.8913 0.2566 0.3297; 0.3776 0.1805 0.3276; 0.3810 0.6907 0.3227; 0.8770 0.7626 0.3118; 0.1618 0.2848 0.2946; 0.6543 0.3346 0.2929; 0.1040 0.7826 0.2461; 0.3928 0.8359 0.2411; 0.6717 0.8287 0.2402; 0.9024 0.2845 0.2386", "Zr": "0.8329 0.9892 0.7263; 0.6097 0.5270 0.7236; 0.3460 0.5431 0.6428; 0.8488 0.5418 0.6396; 0.1272 0.0213 0.6296; 0.6277 0.0517 0.6278; 0.3888 0.9566 0.5522; 0.8912 0.9523 0.5499; 0.1678 0.4518 0.5391; 0.6698 0.4575 0.5374; 0.4297 0.5402 0.4621; 0.9319 0.5357 0.4601; 0.2092 0.0346 0.4488; 0.7113 0.0443 0.4475; 0.4704 0.9521 0.3726; 0.9754 0.9558 0.3697; 0.2564 0.4395 0.3586; 0.7425 0.4763 0.3573; 0.2502 0.9294 0.2825; 0.0108 0.5126 0.2778; 0.5367 0.6473 0.2733; 0.7863 0.0658 0.2733", "In": "0.4014 0.0733 0.7184; 0.0790 0.4406 0.7142"}}, "notes_on_the_results": {"doubts": ["The film with the dopants in the middle is only metastable. Another, in which the bonds far from them change by 0.37 Å, lies 0.27 eV a cell lower in r²SCAN+rVV10. No barrier towards the lower film was calculated, so this one may only rest on a shoulder on the way there.", "The undoped film may have such a lower form too, whether or not its own record has found one, so this doesn't show that the dopants cause it."]}, "run_times": ["a crystal's r²SCAN+rVV10 relaxation in VASP, with steps from PET-MAD, 10 runs (12 to 24 atoms): 274 to 1,537 s each on 16 vCPUs (AMD EPYC, Intel Xeon).", "a search of the faces with the learned potential PET-MAD, 4 runs (36 to 72 atoms): 185 to 308 s each on 16 vCPUs (AMD EPYC, Intel Xeon).", "a film's r²SCAN+rVV10 relaxation in VASP, with steps from PET-MAD, 19 runs (36 to 72 atoms): 556 to 2,352 s each on 16 vCPUs (AMD EPYC, Intel Xeon).", "a crystal's r²SCAN+rVV10 relaxation in VASP, with steps from PET-MAD, 2 runs (12 atoms): 330 to 446 s each on 8 vCPUs (Intel Xeon).", "a search of the dopants' sites with the learned potential PET-MAD, 12 runs (71 atoms): 247 to 606 s each on 32 vCPUs (AMD EPYC, Intel Xeon).", "a search of the dopants' sites with the learned potential PET-MAD, 14 runs (71 atoms): 16 to 111 s each on 8 vCPUs (AMD EPYC, Intel Xeon).", "a film's single points in VASP, in r²SCAN+rVV10, r²SCAN, PBEsol and the LDA, with Bader's charges by critic2, 4 runs (71 to 72 atoms): 1,791 to 3,477 s each on 16 vCPUs (AMD EPYC).", "a film's one-shot HSE06 single point in VASP, after one in r²SCAN+rVV10, 4 runs (71 to 72 atoms): 1,255 to 1,941 s each on 16 vCPUs (AMD EPYC, Intel Xeon).", "a crystal's single points in VASP, in r²SCAN+rVV10, r²SCAN, PBEsol and the LDA, with Bader's charges by critic2 (24 atoms): 558 s on 8 vCPUs (AMD EPYC).", "a crystal's one-shot HSE06 single point in VASP, after one in r²SCAN+rVV10, 2 runs (24 to 40 atoms): 138 to 1,296 s each on 16 vCPUs (AMD EPYC).", "a crystal's r²SCAN+rVV10 relaxation in VASP, with steps from PET-MAD (40 atoms): 2,114 s on 32 vCPUs (Intel Xeon).", "a crystal's single points in VASP, in r²SCAN+rVV10, r²SCAN, PBEsol and the LDA, with Bader's charges by critic2 (40 atoms): 1,266 s on 32 vCPUs (AMD EPYC).", "a crystal's single points in VASP, in r²SCAN+rVV10, r²SCAN, PBEsol and the LDA, with Bader's charges by critic2 (12 atoms): 179 s on 16 vCPUs (AMD EPYC).", "a crystal's one-shot HSE06 single point in VASP, after one in r²SCAN+rVV10 (12 atoms): 197 s on 8 vCPUs (AMD EPYC)."]}